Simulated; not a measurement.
{"formula": "MnFeCo14", "space_group": "Cmmm", "property": "magnetocrystalline anisotropy and orbital moments", "method": {"name": "r²SCAN with spin–orbit coupling, in the projected form, by second variation, summed by tetrahedra, without the spins' canting", "program": "dft", "known_error": "On 20 ferromagnetic metals in our tests, given their measured structures and orders, it had the measured easy direction for 16 and the anisotropy constant within a factor of two for 10, but another order can reverse its sign. r²SCAN has no unique form for spins that can tilt. On 60 random magnets with small cells, in the DFT code but with smearing, older PAW data and coarser k-meshes, the spin–orbit part in its multicollinear form, which we trust less, differed from the projected form's by a median of 21%, and had the other sign for 6."}, "notes": ["These values belong to the calculated collinear order, which may well not be the real one, and another order would have others.", "The anisotropy field is 2K/M, the magnetic hardness is √(K/μ₀M²), and the bound on the energy product is for a coercivity as large as that field.", "The anisotropy is for 0 K, and includes the dipolar energy. We haven't tested the orbital moments against measurements.", "An element's sites are numbered as they come in the structure.", "The remaining notes are on the crystal's structure and ground state.", "r²SCAN puts the magnetic metals Cr, Fe and Co too low in energy beside many of their compounds, so one that has been made can seem unstable, most of all where that element is among its competing phases.", "r²SCAN can give a metal moments that are too large, or that the real one lacks, and can choose the wrong order."], "caution": "The crystal's structure or ground state is in some doubt; see the notes after the results.", "values": {"anisotropy_constant_MJ_per_m3": 0.27, "anisotropy_energy_meV_per_magnetic_atom": 0.019, "easy_axis": "a", "hard_axis": "c", "direction_is_clear_of_the_k_point_error": true, "anisotropy_field_T": 0.31, "magnetic_hardness_parameter": 0.27, "bound_on_the_energy_product_kJ_per_m3": 460, "spin_magnetisation_T": 2.17, "orbital_moments_μB": {"spins along a": {"Mn": 0.017, "Fe": 0.054, "Co2": 0.076, "Co1": 0.078, "Co5": 0.075, "Co3": 0.067, "Co4": 0.072, "Co6": 0.069}, "spins along b": {"Mn": 0.018, "Fe": 0.053, "Co2": 0.081, "Co1": 0.084, "Co5": 0.073, "Co3": 0.067, "Co4": 0.071, "Co6": 0.067}}}, "structure": {"cell": {"a": 5.633, "b": 7.957, "c": 7.968}, "sites": [["Mn", "2a", 0, 0, 0], ["Fe", "2b", 0.5, 0, 0], ["Co", "2c", 0.5, 0, 0.5], ["Co", "2d", 0, 0, 0.5], ["Co", "4e", 0.25, 0.25, 0], ["Co", "4f", 0.25, 0.25, 0.5], ["Co", "8n", 0, 0.2489, 0.251], ["Co", "8o", 0.2532, 0, 0.2528]], "relaxed_in": "r²SCAN", "starting_structure": "a calculated one from the Alexandria database"}, "ground_state": {"method": "r²SCAN", "program": "dft", "energy_above_hull_meV_per_atom": 2, "magnetic_order": "ferromagnetic"}, "notes_on_the_results": {"notes": ["Spin–orbit coupling is added to the collinear state by second variation. In r²SCAN the spin moments within atomic spheres are Mn 3.37, Fe 3.01, Co2 2.04, Co1 2.06, Co5 2.09, Co3 1.98, Co4 2.06, Co6 2.02 μB. The magnetic atoms are taken to be those of Mn, Fe, Co2, Co1, Co5, Co3, Co4 and Co6.", "The easiest direction is a. Spins along b cost 0.0187 meV per magnetic atom more, and along c, the hardest, 0.0304. The barrier between the first two is K = 0.269 MJ/m³, to within about 0.030 from the k-points and how they are summed.", "In meV per magnetic atom, the energy along b less that along a is made of +0.0147 from spin–orbit coupling in second variation with smearing, +0.0033 from removing the smearing and +0.0007 from the dipolar fields between the atoms (without a sample's shape). Half the change in each element's spin–orbit energy is Mn +0.0012, Fe +0.0013, Co +0.0121. That splits what two elements cause together equally between them, and would add up to the first part if second order were exact.", "Orbital moments are means over a site's atoms, projected on orthogonalised (Löwdin) atomic orbitals, in second variation, and positive where parallel to the atom's spin.", "The dipolar part is summed over the spin density of the run without spin–orbit coupling. It leaves out each atom's field on itself, taking an atom to be all the points that lie nearest to it.", "In its projected form, r²SCAN sees the spin density only along the direction that is being tested, so a tilt of the spins away from that direction has no exchange field. Symmetry lets the spins cant when they lie along some of these directions. The projected form leaves out the energy of that canting, which can exceed the whole anisotropy, and reverse its sign.", "The finest k-mesh has 2,048 points. The directions' energies are summed on it by tetrahedra, which have no smearing but converge more slowly with the k-mesh. The density, the spin and orbital moments and the elements' shares have a Gaussian smearing of 0.1 eV. The PAW data and the cutoff, of 561 eV, are the defaults of the DFT code.", "The remaining notes are on the crystal's structure and ground state.", "The crystal's relaxation moved far from the starting structure.", "The crystal's relaxation began in space group Amm2 with 16 atoms in the primitive cell, and ended within 0.03 Å of the higher symmetry of space group Cmmm."]}, "run_times": {"this_property": ["r²SCAN single point (16 atoms, 256 k-points, spin-polarised): 45 s on 8 vCPUs (Intel Xeon).", "NumPy and SciPy, dipolar sum over the spin density: 8 s on 8 vCPUs (Intel Xeon).", "r²SCAN single point with force-theorem magnetic anisotropy, continued from the converged state (16 atoms, 256 k-points, 2,048-point k-mesh for the non-self-consistent bands, spin-polarised): 9.9 min on 8 vCPUs (Intel Xeon).", "Together these used 87 vCPU-minutes."]}}